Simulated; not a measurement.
{"formula": "SrCe3S6", "space_group": "P2_1/m", "property": "orbital make-up of the electronic states", "method": {"name": "r²SCAN+rVV10, with Löwdin's projections of the states", "program": "our DFT code", "known_error": "In our tests on 61 crystals, our DFT code and VASP agreed within 0.05 eV on a centre and 1 point on a share nine times in ten, but another choice of orbitals often changes a share by 10 to 60% of itself, and typically moves a centre by 0.1 eV, or by 0.3 for an early metal's d and 0.7 for a metal's p."}, "notes": ["Our DFT code projects the states on free atoms' orbitals, made orthogonal by Löwdin's method, and our own script averages over energy, so counts and shares are approximate.", "A shell's centre is the mean energy of the middle 80% of its filled states, over all its element's atoms, and its marks are the means around their 10% and 90% points. Its count includes its share of the bonds, so a formally empty shell has one too.", "Energies are from the Fermi level, and states are counted down to −12 eV, or −17 for Ce 5d and S 3p. A shell may have gaps between its marks, so its centre is a mean and needn't be a level. Weight in a distant band can pull a mark far out, and the centre too.", "Densities of states are of both spins, and are converged to about 5%, except beside narrow peaks and in dips. Those at the Fermi level are averaged over about 0.1 eV, so beside a steep edge they take in its tail.", "Most metals' empty p shells aren't projected on, so their neighbours' counts and shares take in part of that weight.", "The empty d shell of Sr is projected on for the shares, and not for the counts.", "The d shells of Sr and Ce are wide enough to take in part of the neighbours' states, so their weight in the filled states and at the Fermi level can be too high.", "These states are calculated without spin–orbit coupling, which would split Ce 4f.", "The remaining notes are on the crystal's structure and ground state.", "r²SCAN leaves the 4f electron of trivalent Ce at the Fermi level, which can make an insulator a metal. A partly filled 4f shell has several states in r²SCAN, and a calculation can end in one that is up to 0.1 eV per atom above the lowest.", "r²SCAN+rVV10 can give a metal moments that are too large, or that the real one lacks, and can choose the wrong order."], "caution": "The crystal's structure or ground state is in some doubt; see the notes after the results.", "values": {"filled_shells": {"Ce 5d": {"electrons_per_atom": 1.9, "centre_eV": null, "lower_mark_eV": null, "upper_mark_eV": -2.0}, "Ce 4f": {"electrons_per_atom": 1.1, "centre_eV": -0.73, "lower_mark_eV": -2.5, "upper_mark_eV": 0.0}, "S 3p": {"electrons_per_atom": 4.7, "centre_eV": -2.69, "lower_mark_eV": -3.9, "upper_mark_eV": -1.6}}, "states_at_the_fermi_level_per_eV_per_atom": 1.07, "mean_states_per_eV_per_atom_in_ranges_from_the_fermi_level": {"−1.5 to 0 eV": 0.28, "−0.3 to 0 eV": 0.65, "0 to 0.3 eV": 0.35, "0 to 1.5 eV": 1.86}, "shares_at_the_fermi_level_percent": {"Ce 4f": 98, "S 3p": 1, "Ce 5d": 1}, "states_at_the_fermi_level_per_eV_per_atom_of_its_element": {"Sr 4d": 0.007, "Ce 5d": 0.018, "Ce 4f": 3.5, "S 3p": 0.02}}, "structure": {"cell": {"a": 11.182, "b": 4.17, "c": 11.599, "beta": 107.35}, "sites": [["Sr", "2e", 0.0806, 0.25, 0.1888], ["Ce", "2e", 0.163, 0.25, 0.5756], ["Ce", "2e", 0.481, 0.25, 0.3245], ["Ce", "2e", 0.6926, 0.25, 0.0172], ["S", "2e", 0.1207, 0.25, 0.9381], ["S", "2e", 0.3874, 0.25, 0.5271], ["S", "2e", 0.4605, 0.25, 0.0845], ["S", "2e", 0.7033, 0.25, 0.7729], ["S", "2e", 0.7373, 0.25, 0.2742], ["S", "2e", 0.9222, 0.25, 0.5993]], "relaxed_in": "r²SCAN+rVV10", "starting_structure": "a calculated one from the Alexandria database"}, "ground_state": {"method": "r²SCAN+rVV10", "program": "our DFT code", "energy_above_hull_meV_per_atom": 41, "magnetic_order": "ferromagnetic", "kind_of_order_is_decided_in_this_method": false}, "notes_on_the_results": {"notes": ["Part of Ce 5d lies far down, among the s bands, which pull its lower mark down to −12.3 eV, and can pull its centre too, which comes out at −4.21 eV, so neither is given as a value.", "Within 1.5 eV of the Fermi level the density of states, per eV and atom and averaged over about 0.1 eV, is highest (6.17) at +1.40 eV. Unaveraged, it is under 0.002, as in a gap or a very light band, from about −0.97 to −0.17 eV.", "The remaining notes are on the crystal's structure and ground state.", "The magnetic order is undecided, since the lowest states are too close to rank with confidence."]}, "run_times": {"this_property": ["Our DFT code, r²SCAN+rVV10 single point with density of states, 2 runs (20 atoms, 144 k-points, 576-point k-mesh for the density of states, spin-polarised): 9.4 to 10 min each on 16 vCPUs (Intel Xeon).", "Of these, the runs added for the analysis of the shells (methods run: r²SCAN+rVV10) used 2.7 vCPU-hours.", "Of these, the runs added for the analysis of the Fermi level (methods run: r²SCAN+rVV10) used 2.5 vCPU-hours.", "A calculation may also rest on runs that weren't added for it."]}}